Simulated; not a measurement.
{"formula": "Na2LaBr4", "space_group": "Imma", "property": "band gap", "method": {"name": "HSE06, without phonons or spin–orbit coupling", "program": "dft", "known_error": "In our tests HSE06 closed several narrow gaps, of up to 0.3 eV, and an optical one of 0.75 eV. A zero can also be false where the real crystal has a lower symmetry."}, "notes": ["The calculation keeps the crystal's symmetry, so it could miss a gap that needs orbitals or charges to order, or atoms to pair."], "structure": {"cell": {"a": 7.717, "b": 8.892, "c": 13.166}, "sites": [["Na", "4a", 0, 0, 0], ["Na", "4e", 0, 0.25, 0.6305], ["La", "4c", 0.25, 0.25, 0.25], ["Br", "8h", 0, 0.0186, 0.7761], ["Br", "8i", 0.2469, 0.25, 0.0217]], "relaxed_in": "r²SCAN+rVV10", "starting_structure": "a calculated one from the Alexandria database"}, "values": {"band_gap_eV": 0.0}, "ground_state": {"method": "r²SCAN+rVV10", "program": "dft", "energy_above_hull_meV_per_atom": 102, "band_gap_eV": 0.0, "magnetic_order": "none"}, "notes_on_the_results": {"notes": ["The valence and conduction bands overlap, by at least 0.46 eV."]}, "run_times": {"this_property": ["HSE06 single point with band energies (14 atoms, 36 k-points, bands at 3 k-points): 37 s on 16 vCPUs (Intel Xeon)."]}}